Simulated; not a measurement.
{"formula": "Na3VO2S2", "space_group": "Pbca", "property": "refractive index and optical absorption", "method": {"name": "r²SCAN by independent particles, moved to HSE06's gap, without excitons, local fields, phonons or spin–orbit coupling", "program": "dft", "known_error": "In our tests on 54 crystals with direct gaps over 1.2 eV, it missed the refractive index measured below the gap by 3% on average, while Abbe numbers were about a quarter too high, and absorption near the edge was often only half the measured."}, "notes": ["The onsets share the error of HSE06's gap. In our tests on 25 oxides of early transition metals to which it gave 2 to 4 eV, HSE06 missed the measured gap, mostly an edge of absorption, by 0.4 eV on average, and was usually too wide.", "Coordinates of k are in the reciprocal axes of the conventional cell.", "The remaining notes are on the crystal's structure and ground state.", "In a chromate or an alkali metal's vanadate, the gap in r²SCAN can be too wide, as four were by 15 to 23% in our tests."], "structure": {"cell": {"a": 5.91, "b": 17.563, "c": 11.61}, "sites": [["Na", "8c", 0.1391, 0.0485, 0.1713], ["Na", "8c", 0.2117, 0.7383, 0.1221], ["Na", "8c", 0.2391, 0.5995, 0.8721], ["V", "8c", 0.1645, 0.1117, 0.4415], ["O", "8c", 0.118, 0.6153, 0.0628], ["O", "8c", 0.2422, 0.5385, 0.3619], ["S", "8c", 0.205, 0.7186, 0.3714], ["S", "8c", 0.2309, 0.6018, 0.6236]], "relaxed_in": "r²SCAN", "starting_structure": "a measured one from the Crystallography Open Database"}, "values": {"refractive_index_at_long_wavelengths": 2.0, "electronic_permittivity": 3.99, "refractive_index_at_589_nm": 2.11, "refractive_index_at_589_nm_by_polarisation": {"along a": 1.99, "along b": 2.14, "along c": 2.21}, "birefringence_at_long_wavelengths": 0.151, "birefringence_at_589_nm": 0.222, "abbe_number": 10, "onset_of_direct_absorption_at_1_per_μm_eV": 3.42, "onset_above_band_gap_eV": 0.04, "onset_of_direct_absorption_at_10_per_μm_eV": 3.45, "direct_absorption_at_589_nm_per_μm": 0, "efficiency_of_an_ideal_solar_cell_0.5_μm_thick_by_direct_absorption_percent": 1.6}, "ground_state": {"method": "r²SCAN", "program": "dft", "energy_above_hull_meV_per_atom": 0, "magnetic_order": "none"}, "notes_on_the_results": {"notes": ["Every transition is moved up by 0.80 eV, which makes the least direct gap 3.42 eV, as in HSE06. The band gap in HSE06 is 3.38 eV, and without phonons nothing is absorbed between the two.", "The transition across r²SCAN's least direct gap, at a point near k = (0.31, 0, 0.11), is weak: its Kane energy 2|p|²/m is 0.22 eV, as a mean over polarisations (0.01 along a, 0.21 along b and 0.45 along c). Several states lie at each end, and the Kane energy is summed over those at one end. The first transition at that point whose mean Kane energy is 1 eV or more lies 1.47 eV higher. But absorption is strong just above that gap, so the transition across the least direct gap doesn't describe the edge.", "The polarisations' onsets lie close together: their spread, from where one reaches 1 per μm to where all do, is 0.02 eV.", "Up to 10 eV, the mean ε₂, smoothed by 0.1 eV, has 5 peaks, of which the lowest in energy and the most prominent are 4.5 at 3.6 eV, 4.7 at 5.8 eV, 5.2 at 6.6 eV and 4.3 at 8.9 eV."]}, "run_times": {"this_property": ["HSE06 single point with band energies (64 atoms, 4 k-points, bands at 8 k-points): 40 s on 32 vCPUs (AMD EPYC).", "r²SCAN single point with independent-particle optics (64 atoms, 16 k-points, 8-point k-mesh for the optics, 530 bands, k·p interpolation between the k-points): 76 s on 16 vCPUs (AMD EPYC).", "r²SCAN single point with independent-particle optics (64 atoms, 16 k-points, 1 k-point for the optics, 151 empty bands): 78 s on 16 vCPUs (Intel Xeon).", "Together these used 62 vCPU-minutes."]}}